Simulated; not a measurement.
{"material": "amorphous In₆₅Sn₂₅Si₁₀ oxide", "family": "amorphous oxide semiconductors", "design": {"base": "In", "second": "Si", "second_percent": 10, "third": "Sn", "third_percent": 25, "fourth": null, "fourth_percent": 0}, "nominal_atomic_percent": {"In": 24.3, "O": 62.62, "Si": 3.74, "Sn": 9.35}, "method": "One cell of this glass, which learned potentials quenched from the melt and DFT then relaxed. One cell's values scatter about the glass's. Springs kept the hot anions from pairing. So fast a quench leaves more disorder than a real glass has, and the composition may really crystallise or unmix. VASP then calculated the cells in r²SCAN+rVV10 at one k-point, without spin. A cell counts as relaxed if no force is over 0.15 eV/Å. A learned potential proposes how the ions follow a strain or a field, and directions in which it slides are pinned. That can leave one cell's modulus a fifth too high. The moduli are Voigt's averages, an upper bound. Neighbours are counted within 1.32 times the cation's usual distance to its three nearest anions, and their means are over the cations. The mean bond length averages each kind of bond's median. The formation energy is from the elements' crystals and molecules, whose runs had their own cutoff and k-meshes, with no correction. The electrons' responses are plain r²SCAN's. The spectrum is of independent electrons on a finer mesh, with the empty bands raised by HSE06's shift. Tauc's line is fitted where α is 30,000 to 200,000 per cm, and no gap is given where it ends well below the cells' lowest transitions. The index is at 633 nm, from ε∞ in a finite field, with that spectrum's dispersion.", "check_against_measurements": {"summary": "Against measurements on dense films and bulk glasses of oxides and oxynitrides, this method's mean error, and its root-mean-square error in a change, were: density 1% low and 5% (45 cases); Young's modulus 18% low and 21% (29 cases); index 1% high and 3% (34 cases); dielectric constant κ 3% low and 37% (76 cases); Tauc gap 13% low and 23% (31 cases, and 1 with no value). Over amorphous materials of all sorts, they were 1% high and 2% for 50 bond lengths, and 1% high and 13% for 53 coordination numbers. No formation energy or thermal conductivity was compared.", "properties": {"density": {"bar": "met", "least_change_taken_as_resolved": "12%"}, "Young's modulus": {"bar": "missed, with an error in a change of 21% (23% among films), against a bar of 11% and 64% for predicting no change", "least_change_taken_as_resolved": "26%"}, "refractive index": {"bar": "missed, with an error in a change of 4.1% among films, against a bar of 3.5% and 19% for predicting no change", "least_change_taken_as_resolved": "7%"}, "dielectric constant κ": {"bar": "missed, with an error in a change of 37% (45% among films), against a bar of 15% and 90% for predicting no change", "least_change_taken_as_resolved": "57%"}, "mean bond length": {"bar": "missed, with an error in a change of 2.7% among films, against a bar of 2% and 22% for predicting no change", "least_change_taken_as_resolved": "4%"}, "mean coordination number": {"bar": "missed, with an error in a change of 13% (15% among films), against a bar of 10% and 69% for predicting no change", "least_change_taken_as_resolved": "17%"}}}, "atoms_in_the_cell": {"In": 24, "O": 62, "Si": 4, "Sn": 9}, "density_g_per_cm3": 6.344, "youngs_modulus_gpa": 116.267, "mean_coordination": 5.568, "mean_bond_length_angstrom": 2.099, "formation_energy_ev_per_atom": -1.917, "bulk_modulus_gpa": 108.04, "shear_modulus_gpa": 44.019, "failures": [], "structure_from_the_learned_potential": {"cubic_cell_side_angstrom": 10.926, "positions_angstrom": {"In": [[5.174, 9.727, 2.083], [1.776, 5.85, 8.411], [0.385, 2.78, 8.665], [0.115, 8.217, 6.139], [1.272, 6.074, 3.111], [4.441, 6.635, 2.043], [10.458, 0.48, 3.829], [2.121, 0.238, 0.425], [8.26, 1.601, 6.608], [3.675, 1.269, 3.52], [10.622, 10.708, 8.759], [9.542, 1.642, 0.487], [6.882, 10.283, 9.246], [1.879, 9.295, 3.218], [6.463, 6.939, 9.848], [9.753, 3.956, 4.819], [3.272, 3.817, 0.352], [10.743, 4.798, 0.186], [8.153, 5.474, 7.335], [8.543, 9.651, 1.019], [5.677, 10.109, 6.016], [4.282, 1.758, 8.546], [1.107, 8.026, 0.016], [7.379, 1.407, 3.398]], "O": [[5.144, 8.606, 9.371], [10.761, 8.86, 9.5], [5.919, 5.936, 0.636], [0.549, 8.02, 4.157], [6.788, 3.477, 3.386], [4.159, 10.871, 7.514], [6.493, 10.364, 0.551], [9.765, 7.019, 7.291], [1.52, 0.188, 4.44], [3.231, 10.588, 2.198], [8.881, 4.955, 1.222], [0.942, 9.985, 7.081], [6.525, 1.803, 5.357], [2.096, 5.314, 4.852], [2.621, 9.627, 10.0], [1.617, 4.126, 9.974], [7.041, 5.265, 5.639], [7.597, 2.396, 1.085], [9.162, 1.94, 4.562], [3.025, 7.525, 3.556], [8.922, 0.347, 2.269], [4.226, 3.819, 9.275], [9.866, 3.204, 10.121], [5.44, 3.376, 7.139], [2.851, 7.093, 9.84], [0.146, 6.772, 1.482], [0.863, 4.254, 7.211], [8.727, 7.69, 0.446], [6.146, 1.327, 9.461], [5.699, 8.028, 3.016], [8.754, 8.6, 2.942], [1.984, 7.329, 6.826], [0.211, 1.61, 2.1], [0.854, 9.637, 1.371], [3.732, 1.525, 10.709], [7.707, 8.42, 8.968], [5.222, 3.429, 1.049], [5.057, 7.926, 5.831], [3.519, 5.123, 7.082], [9.618, 9.939, 5.112], [0.179, 6.35, 9.747], [7.24, 10.755, 7.231], [0.708, 1.088, 10.067], [10.08, 5.726, 3.911], [8.948, 3.67, 6.696], [10.082, 1.36, 7.601], [7.349, 6.033, 2.965], [3.858, 2.864, 4.883], [4.812, 5.559, 4.39], [0.873, 2.949, 4.355], [7.861, 7.984, 5.349], [0.546, 4.201, 2.077], [2.855, 5.47, 1.595], [3.946, 10.6, 4.919], [8.909, 10.893, 10.23], [2.617, 2.554, 2.226], [5.503, 0.934, 2.472], [7.064, 10.243, 4.25], [8.27, 5.777, 9.35], [2.341, 1.951, 7.147], [5.85, 5.8, 8.207], [4.065, 8.346, 0.821]], "Si": [[4.82, 4.612, 8.0], [3.736, 8.462, 10.135], [1.096, 2.847, 2.692], [8.335, 9.212, 4.421]], "Sn": [[2.24, 3.616, 5.874], [3.389, 6.775, 5.475], [6.97, 4.416, 1.583], [6.401, 6.886, 4.567], [5.761, 3.701, 5.117], [2.483, 0.04, 6.344], [5.782, 1.57, 0.496], [9.145, 6.674, 2.292], [9.415, 7.43, 9.293]]}}, "structure_relaxed_by_dft": {"cubic_cell_side_angstrom": 10.886, "positions_angstrom": {"In": [[5.176, 9.706, 2.082], [1.797, 5.822, 8.372], [0.387, 2.768, 8.636], [0.064, 8.149, 6.096], [1.203, 6.006, 3.134], [4.405, 6.616, 2.038], [10.469, 0.603, 3.877], [2.082, 0.27, 0.465], [8.239, 1.604, 6.587], [3.641, 1.242, 3.532], [10.579, 10.657, 8.713], [9.532, 1.667, 0.468], [6.873, 10.273, 9.203], [1.836, 9.213, 3.201], [6.472, 6.967, 9.844], [8.894, 4.141, 4.59], [3.275, 3.823, 0.362], [10.724, 4.793, 0.186], [8.091, 5.375, 7.424], [8.587, 9.652, 0.985], [5.671, 10.064, 6.013], [4.267, 1.761, 8.509], [1.144, 7.979, 0.014], [7.359, 1.358, 3.376]], "O": [[5.162, 8.627, 9.317], [10.673, 8.865, 9.579], [5.882, 5.909, 0.617], [0.492, 7.928, 4.116], [6.988, 3.525, 3.446], [4.165, 10.8, 7.525], [6.488, 10.355, 0.546], [9.7, 6.959, 7.272], [1.512, 0.063, 4.469], [3.212, 10.532, 2.206], [8.865, 4.923, 1.246], [0.934, 9.882, 7.095], [6.452, 1.79, 5.315], [2.101, 5.242, 4.827], [2.617, 9.623, 9.979], [1.624, 4.102, 9.951], [7.109, 5.224, 5.581], [7.572, 2.409, 1.049], [9.086, 1.991, 4.531], [3.008, 7.473, 3.578], [8.936, 0.385, 2.256], [4.256, 3.838, 9.273], [9.805, 3.231, 10.056], [5.439, 3.387, 7.121], [2.89, 7.085, 9.768], [0.138, 6.735, 1.459], [0.886, 4.237, 7.223], [8.624, 7.669, 0.439], [6.151, 1.373, 9.399], [5.667, 7.997, 3.016], [8.729, 8.606, 2.909], [1.951, 7.305, 6.781], [0.324, 1.534, 2.011], [0.831, 9.572, 1.361], [3.74, 1.514, 10.658], [7.709, 8.41, 8.904], [5.21, 3.427, 1.128], [5.051, 7.873, 5.84], [3.549, 5.173, 7.086], [9.598, 9.95, 5.086], [0.21, 6.342, 9.694], [7.248, 10.724, 7.189], [0.698, 1.089, 10.018], [9.952, 5.711, 3.876], [8.84, 3.634, 6.661], [10.073, 1.351, 7.549], [7.314, 6.022, 2.953], [3.816, 2.851, 4.867], [4.825, 5.502, 4.405], [0.987, 2.713, 4.287], [7.866, 7.97, 5.321], [0.536, 4.152, 2.089], [2.807, 5.483, 1.573], [3.952, 10.536, 4.924], [8.863, 0.017, 10.159], [2.678, 2.556, 2.159], [5.479, 0.96, 2.47], [7.029, 10.203, 4.22], [8.263, 5.749, 9.415], [2.331, 1.899, 7.114], [5.918, 5.783, 8.179], [4.097, 8.328, 0.803]], "Si": [[4.83, 4.63, 7.988], [3.748, 8.467, 10.078], [1.149, 2.799, 2.65], [8.33, 9.208, 4.393]], "Sn": [[2.106, 3.523, 5.804], [3.375, 6.711, 5.486], [6.959, 4.411, 1.544], [6.385, 6.883, 4.566], [5.685, 3.667, 5.103], [2.484, 10.854, 6.358], [5.766, 1.574, 0.48], [9.104, 6.694, 2.258], [9.398, 7.402, 9.253]]}}, "run_times": ["melt and quench on the learned potential PET-MAD-S 1.6 (with VASP's single points, to correct its pressure), 6 runs (99 atoms): 2,245 to 3,724 s each on 16 vCPUs (AMD EPYC, Intel Xeon).", "r²SCAN+rVV10 relaxation in VASP, 6 runs (99 atoms): 338 to 4,681 s each on 16 vCPUs (AMD EPYC, Intel Xeon).", "r²SCAN response to a field in VASP, 4 runs (99 atoms): 1,466 to 3,001 s each on 16 vCPUs (AMD EPYC, Intel Xeon).", "r²SCAN+rVV10 force constants in VASP, 4 runs (99 atoms): 865 to 1,262 s each on 16 vCPUs (AMD EPYC).", "r²SCAN+rVV10 elastic constants in VASP, 6 runs (99 atoms): 1,552 to 2,347 s each on 16 vCPUs (AMD EPYC, Intel Xeon).", "HSE06 levels in VASP, 4 runs (99 atoms): 319 to 469 s each on 16 vCPUs (AMD EPYC).", "r²SCAN optical spectrum in VASP, 4 runs (99 atoms): 1,719 to 3,307 s each on 16 vCPUs (AMD EPYC)."]}